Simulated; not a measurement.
{"formula": "Ni12Sn3Te", "space_group": "P4/mmm", "property": "Mössbauer parameters", "of": {"nucleus": "119Sn"}, "method": {"name": "r²SCAN", "program": "dft", "known_error": "In our tests its isomer shifts missed 27 measured ones by 0.12 mm/s on average, and its splittings were typically a quarter off, and too large for tin(II)."}, "notes": ["The parameters are for atoms at rest. Velocities are for the γ ray of 23.87 keV. The splitting has the sign of eQVzz, for the excited level's tabulated quadrupole moment Q of −132 mb (Stone, IAEA, INDC(NDS)-0833, 2021). A site's number counts its element's sites in the structure's order.", "The isomer shift is against CaSnO₃ or SnO₂, from the density at the nucleus by a straight line that is fitted to the measured shifts of 27 sites. How well it ranks similar crystals hasn't been tested.", "Spin–orbit coupling is left out, which can move the gradients at and beside Sn and Te. In our tests it moved some heavy elements' by next to nothing, and Bi's in Bi₂Se₃ by over half."], "values": {"sites": {"Sn1": {"isomer_shift_mm_per_s": 1.39, "quadrupole_splitting_mm_per_s": 0.01, "Vzz_1e21_V_per_m2": -0.082, "asymmetry": 0, "Vzz_axis": "along c"}, "Sn2": {"isomer_shift_mm_per_s": 1.38, "quadrupole_splitting_mm_per_s": 0.04, "Vzz_1e21_V_per_m2": -0.51, "asymmetry": 0, "Vzz_axis": "along c"}}, "mean_isomer_shift_mm_per_s": 1.39}, "structure": {"cell": {"a": 3.696, "c": 14.752}, "sites": [["Ni", "1a", 0, 0, 0], ["Ni", "1b", 0, 0, 0.5], ["Ni", "2g", 0, 0, 0.2515], ["Ni", "4i", 0, 0.5, 0.1249], ["Ni", "4i", 0, 0.5, 0.3752], ["Sn", "1c", 0.5, 0.5, 0], ["Sn", "2h", 0.5, 0.5, 0.2482], ["Te", "1d", 0.5, 0.5, 0.5]], "relaxed_in": "r²SCAN", "starting_structure": "a calculated one from the Alexandria database"}, "ground_state": {"method": "r²SCAN", "program": "dft", "energy_above_hull_meV_per_atom": 61, "magnetic_order": "none"}, "notes_on_the_results": {"notes": ["By Löwdin's projections, Sn1's valence shell holds 1.47 s and 3.03 p electrons, of which the p orbital along the axis of Vzz holds 1.01 electrons, and the two across it 1.01 each on average; Sn2's valence shell holds 1.47 s and 3.04 p electrons, of which the p orbital along the axis of Vzz holds 1.02 electrons, and the two across it 1.01 each on average. These counts move charge from anions to cations, so they compare only between sites with like neighbours, and to about 0.03 electron. In our tests an imbalance of under 0.2 electron followed the gradient poorly. In a few test crystals an s electron was worth about +3.6 mm/s of shift, and a p electron −0.4."]}, "run_times": {"this_property": ["r²SCAN single point with electric field gradients (16 atoms, 864 k-points): 33 s on 16 vCPUs (Intel Xeon).", "r²SCAN single point with electric field gradients (16 atoms, 484 k-points): 97 s on 4 vCPUs (Intel Xeon).", "r²SCAN single point (16 atoms, 1,014 k-points): 73 s on 16 vCPUs (Intel Xeon).", "Together these used 35 vCPU-minutes."]}}